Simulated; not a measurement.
{"reaction": "[FeCl3]2 → 2 FeCl3", "what": "Splitting the dimer of iron trichloride, in the gas", "about": "Each species is calculated as one uncharged molecule in vacuum, in its lowest form found, whatever its form in a real solid, liquid or vapour. Molecules are chosen to fill series, and some have never been made.", "series": ["Splitting the dimer of MCl3, in the gas"], "method": {"program": "The DFT code, in Gaussian basis sets, with all electrons and scalar relativity (X2C).", "structures": "Shapes, conformers and spins were searched with the learned potential OrbMol-v2. The lowest few of each spin were then relaxed in PBE0-D3(BJ), which also gave the harmonic vibrations. That used x2c-TZVPPall on C and H, and the energies' basis on other atoms.", "energies": "Single points on those structures, each with a search for lower electronic states, in x2c-TZVPPall (quadruple zeta from K on) with added diffuse functions, and with no counterpoise correction. Open shells are unrestricted, and so is a singlet where that lowers it. Each species has the spin that is lowest in ωB97M-V, which is the main method. ωB97M(2) is a double hybrid. Its second-order term can fail badly for a partly filled d shell, above all in the first row.", "thermal_terms": "An ideal gas at 1 bar, of rigid rotors with PBE0-D3(BJ)'s unscaled harmonic vibrations. The entropy of modes under about 100 cm⁻¹ is damped by Grimme's formula. Only one conformer counts, so entropies and free energies of floppy molecules are rough. All the methods share these terms, and the spin–orbit shift.", "charges_and_bond_orders": "Intrinsic charges and spin populations come from the DFT code's own form of intrinsic atomic orbitals, and bond orders are Wiberg–Mayer indices in similar orbitals.", "spin_orbit_coupling": "Only degenerate radicals' first-order lowering is counted, from their PBE0 orbitals, or for a free atom from the DFT code's built-in PBE atom."}, "check_against_measurements": "On 20 measured enthalpies of splitting dimers (halides of Li, Na, K, Al, Ga, In, Sn and Fe, and Al2Me6), ωB97M-V is off by a mean of 5 kJ/mol (3.1%), and passes the marks that were set beforehand. Its changes between like molecules are 14% off, and 28 of the 28 clear ones have the right sign. The other methods' mean errors are PBE0-D3(BJ) 3.7%, r²SCAN-D4 3.7%, ωB97M(2) 2.9%, CCSD(T) 1.5% on 12. CCSD(T)'s leaves out 2 cases with a free Cu atom or opposed spins, withheld by a rule made after this check showed that such values can be far off.", "check_of_the_search": "Of 139 random reactions that were searched again, with 2.5 times the effort and other random starts, 0 of 263 species and 2 of 32 saddles came out over 4 kJ/mol lower. The largest fall in a barrier was 41 kJ/mol (13%). The reaction enthalpies moved by a mean of 0.1 kJ/mol (0.04%). That leaves out 1 whose repeat hadn't ended.", "doubts": ["Some of these results are doubtful; see the notes after them."], "products_less_reactants": {"enthalpy_at_298_K_kJ_per_mol": {"ωB97M-V": 152.0, "PBE0-D3(BJ)": 148.9, "r²SCAN-D4": 153.8, "ωB97M(2)": 160.5}, "agreement": "The 4 values agree on its sign. They span 12 kJ/mol, or 8% of ωB97M-V's.", "no_value": {"CCSD(T)": "A species has opposed spins, which this run wasn't set up to hold."}, "its_parts_kJ_per_mol": {"ωB97M-V electronic energy": 157.0, "spin–orbit shift": 0.0, "PBE0-D3(BJ) zero-point energy": -3.5, "heating to 298 K": -1.4}, "PBE0-D3(BJ)_entropy_at_298_K_J_per_mol_K": 200, "ωB97M-V_Gibbs_energy_at_1_bar_kJ_per_mol": {"298 K": 92, "500 K": 50, "700 K": 8}, "D3(BJ)_dispersion's_part_of_PBE0's_value_kJ_per_mol": 20.6}, "ceilings_on_the_rate": {"method": "A rough ceiling, as no path was searched: the equilibrium constant, times the rate at which the two products would rejoin if every collision of hard spheres 5 Å across did so, and at most kT/h. A barrier to rejoining, a change of spin or the need to line up makes the real rate lower, perhaps by powers of ten. It's the forward rate alone, in the high-pressure limit, so a small molecule at a reactor's pressure can be far slower, and a surface far faster. The rates aren't checked against measurements, and an error of 10 kJ/mol changes one 8-fold at 300 °C. The methods share their entropies, whose error can be tenfold too, and isn't in the spread.", "200 °C": {"log10_of_the_rate_per_s": {"ωB97M-V": 3.2, "PBE0-D3(BJ)": 3.6, "r²SCAN-D4": 3.0, "ωB97M(2)": 2.3}, "spread_across_methods_in_powers_of_ten": 1.3, "in_ωB97M-V": {"set_by": "the products' parting", "ΔH_kJ_per_mol": 149, "log10_of_the_prefactor_of_exp(−ΔH/RT)_per_s": 19.7}}, "300 °C": {"log10_of_the_rate_per_s": {"ωB97M-V": 6.1, "PBE0-D3(BJ)": 6.4, "r²SCAN-D4": 6.0, "ωB97M(2)": 5.4}, "spread_across_methods_in_powers_of_ten": 1.1, "in_ωB97M-V": {"set_by": "the products' parting", "ΔH_kJ_per_mol": 148, "log10_of_the_prefactor_of_exp(−ΔH/RT)_per_s": 19.6}}, "400 °C": {"log10_of_the_rate_per_s": {"ωB97M-V": 8.2, "PBE0-D3(BJ)": 8.4, "r²SCAN-D4": 8.1, "ωB97M(2)": 7.5}, "spread_across_methods_in_powers_of_ten": 0.9, "in_ωB97M-V": {"set_by": "the products' parting", "ΔH_kJ_per_mol": 146, "log10_of_the_prefactor_of_exp(−ΔH/RT)_per_s": 19.5}}}, "species": [{"species": "[FeCl3]2", "name": "iron trichloride dimer", "formula": "Cl6Fe2", "spin": "singlet", "⟨S²⟩_in_ωB97M-V": 5.002, "spins_tried": ["singlet", "triplet", "septet", "undecet"], "electronic_energies_of_other_low_spins_over_this_one_kJ_per_mol": {"undecet": {"ωB97M-V": 5.2, "PBE0-D3(BJ)": 5.8, "r²SCAN-D4": 9.7, "ωB97M(2)": 7.6}}, "starts_relaxed": {"by the learned potential": 116, "by DFT, until clearly higher": 7}, "in_PBE0-D3(BJ)": {"bonds_to_the_centre": [{"ligand": "Cl", "count": 2, "binds": "bridging", "distances_Å": {"Fe–Cl": [2.317, 2.318]}, "sum_of_those_bonds'_orders": 0.8, "ligand's_intrinsic_charge_e": -0.51}, {"ligand": "Cl", "count": 4, "distances_Å": {"Fe–Cl": 2.122}, "bond_order": 0.81, "relaxed_force_constant_N_per_m": 251, "ligand's_intrinsic_charge_e": -0.49}], "angles_degrees": {"Cl–Fe–Cl": [93, 111, 118]}, "distance_between_the_centres_Å": 3.178, "bond_order_between_the_centres": 0.0, "centre's_charge_e": {"intrinsic": 1.49, "Bader": 1.57}, "centre's_intrinsic_spin_population": -4.03, "dipole_moment_D": 0.01, "highest_filled_level_eV": -9.32, "orbital_gap_eV": 4.48, "zero_point_energy_kJ_per_mol": 23.0, "entropy_at_298_K_J_per_mol_K": 484, "strongest_harmonic_infrared_bands_[cm⁻¹,km/mol]": [[108, 5], [282, 80], [329, 51], [408, 171], [474, 191]], "atoms_Å": "Fe 0.000 0.000 0.000; Cl 1.795 0.983 -1.086; Cl -1.836 0.731 -0.774; Cl 0.285 0.041 2.103; Fe 2.264 -1.127 -1.925; Cl 0.463 -2.107 -0.846; Cl 4.095 -1.855 -1.136; Cl 1.992 -1.174 -4.029"}}, {"species": "FeCl3", "name": "iron trichloride", "formula": "Cl3Fe", "spin": "sextet", "⟨S²⟩_in_ωB97M-V": 8.765, "spins_tried": ["doublet", "quartet", "sextet"], "starts_relaxed": {"by the learned potential": 42, "by DFT, until clearly higher": 15}, "in_PBE0-D3(BJ)": {"bonds_to_the_centre": [{"ligand": "Cl", "count": 3, "distances_Å": {"Fe–Cl": 2.123}, "bond_order": 0.77, "relaxed_force_constant_N_per_m": 254, "ligand's_intrinsic_charge_e": -0.51}], "angles_degrees": {"Cl–Fe–Cl": [120]}, "centre's_charge_e": {"intrinsic": 1.53, "Bader": 1.57}, "centre's_intrinsic_spin_population": 4.08, "dipole_moment_D": 0.0, "highest_filled_level_eV": -9.17, "orbital_gap_eV": 4.22, "zero_point_energy_kJ_per_mol": 9.7, "entropy_at_298_K_J_per_mol_K": 342, "strongest_harmonic_infrared_bands_[cm⁻¹,km/mol]": [[106, 3], [475, 235]], "atoms_Å": "Fe 0.000 0.000 0.000; Cl -1.402 0.910 -1.309; Cl 0.240 0.739 1.976; Cl 1.160 -1.648 -0.668"}}], "notes_on_the_results": {"doubts": ["In ωB97M-V, [FeCl3]2 is a mixture of spins (⟨S²⟩ is 5.00, against 0.00 for a pure singlet), and its energy isn't corrected for that.", "In ωB97M-V the undecet of [FeCl3]2 is only 5 kJ/mol higher, which is too little to be sure of its spin."], "remarks": ["The dimer is bridged by 2 Cl."]}, "run_times": ["search over shapes, conformers and spins, with the learned potential OrbMol-v2, 2 runs (4 to 8 atoms): 28 to 219 s each on 4 vCPUs (AMD EPYC).", "PBE0-D3(BJ) relaxations and vibrations, in the DFT code (8 atoms): 2,278 s on 16 vCPUs (AMD EPYC).", "single points in four functionals, with PBE0's charges and bond orders, in the DFT code, 2 runs (8 atoms): 148 to 451 s each on 8 vCPUs (AMD EPYC).", "PBE0-D3(BJ) relaxations and vibrations, in the DFT code (4 atoms): 1,576 s on 4 vCPUs (AMD EPYC).", "single points in four functionals, with PBE0's charges and bond orders, in the DFT code (4 atoms): 102 s on 4 vCPUs (AMD EPYC).", "CCSD(T) in a triple-zeta basis, and MP2 in a quadruple-zeta one, in the DFT code, 2 runs (8 atoms): 6,098 to 8,794 s each on 16 vCPUs (AMD EPYC).", "CCSD(T) in a triple-zeta basis, and MP2 in a quadruple-zeta one, in the DFT code (4 atoms): 103 s on 8 vCPUs (AMD EPYC)."]}